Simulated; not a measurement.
{"material": "amorphous Si₀.₈Hf₀.₂O₁.₄₅N₀.₃₆ on GaN", "family": "amorphous insulators on GaN and silicon carbide", "design": {"channel": "GaN", "host": "Si", "guest": "Hf", "share": 0.2, "nitrogen": 0.2}, "what": "one periodic stack of amorphous Si₀.₈Hf₀.₂O₁.₄₅N₀.₃₆ and GaN(0001), with two interfaces", "formula": "Ga120Hf9H18N138O72Si36", "method": "Quenched from the melt with the learned potential PET-MAD, and partly relaxed in r²SCAN with the channel's inner planes held. The barriers use this stack's line-up, HSE06 edges for the channel, and dielectric-dependent PBE0 edges for the vibrating glass. The channel is two mirrored halves, whose backs are capped with hydrogen and face each other across a gap.", "check_against_measurements": {"summary": "Barriers for holes were compared with 18 photoemission values from three groups, mostly of simple oxides on GaN. A change of insulator within one group's values was 0.63 eV off, against 1.03 eV for predicting no change, but among the metal oxides alone it was hardly better than predicting no change. Barriers for electrons failed the same check (1.6 eV off, no better than no change), and oxynitrides, the interface's own dipole and the other properties are unchecked.", "properties": {"barrier for holes": {"bar": "missed, with an error in a change of 0.63 eV, where 0.5 was allowed and predicting no change gives 1.03", "least_change_taken_as_resolved": "0.65 eV"}}, "failed": {"barrier for electrons": "an error in a change of 1.63 eV, against a bar of 0.50 and 1.60 for predicting no change"}}, "known_limit": "Against 12 measured cases on GaN and SiC, ten of this method's conduction edges were within about 0.8 eV, as often high as low. MgO's was about 3 eV too low, and that of an oxide of Al and Ti 1.5 eV too high. So a change in the barrier for electrons between insulators was no better than predicting none.", "caveats": ["By our own rule, a cell is partly crystallised if its cations' strongest Bragg peak is over half a perfect crystal's. Glassy ones have 0.15 to 0.4 of it, and some lie between.", "The hybrid's gaps of these glasses can miss those of real films by about 2 eV either way. Silica's is 9.9 eV against a measured 8.9 (Afanas'ev and Stesmans, 2000), and MgO's barriers on GaN are 2.3 eV for holes and 0.1 for electrons, against a measured 1.2 and 2.8 (Supardan and colleagues, 2019)."], "against_photoemission": "This very pair wasn't compared. In the check's SiO₂ on GaN, the barrier for holes is within 0.1 eV of the median of 2 series of measurements (whose values span 1.2 eV). Nitrogen moves the valence edge, and this design may miss by another amount.", "quench_ps": 13.8, "partly_crystallised": false, "strongest_bragg_peak_of_the_cations": 0.223, "barriers_ev": {"electrons": 4.015, "holes": -0.315}, "r2scan_gap_at_one_k_point_ev": 0.851, "largest_force_left_ev_angstrom": 0.118, "structure_from_learned_potential": {"lattice_angstrom": [[9.567, 5.524, 0.0], [-9.567, 5.524, 0.0], [0.0, 0.0, 47.419]], "sites_fractional": [["Ga", 0.9966, 0.5001, 0.5923], ["Ga", 0.1627, 0.8336, 0.5923], ["Ga", 0.9977, 0.0051, 0.5934], ["Ga", 0.1658, 0.3369, 0.5891], ["Ga", 0.3298, 0.6646, 0.5924], ["Ga", 0.3328, 0.1677, 0.5835], ["Ga", 0.5043, 0.5045, 0.5905], ["Ga", 0.6645, 0.8304, 0.5983], ["Ga", 0.4983, 0.9994, 0.5884], ["Ga", 0.6651, 0.333, 0.5902], ["Ga", 0.8333, 0.663, 0.5916], ["Ga", 0.8298, 0.1663, 0.5897], ["N", 0.1645, 0.6691, 0.5785], ["N", 0.3292, 0.9982, 0.5773], ["N", 0.1651, 0.1682, 0.5781], ["N", 0.335, 0.5007, 0.5778], ["N", 0.4996, 0.8305, 0.5802], ["N", 0.4993, 0.3333, 0.5769], ["N", 0.6718, 0.6742, 0.5786], ["N", 0.8284, 0.996, 0.5799], ["N", 0.6626, 0.1665, 0.5761], ["N", 0.8312, 0.4962, 0.5772], ["N", 0.9986, 0.8382, 0.5795], ["N", 0.998, 0.3331, 0.5773], ["Ga", 0.1663, 0.6667, 0.5373], ["Ga", 0.3324, 0.9976, 0.5356], ["Ga", 0.1641, 0.1663, 0.5358], ["Ga", 0.3341, 0.5006, 0.5366], ["Ga", 0.5012, 0.8316, 0.5378], ["Ga", 0.5021, 0.3353, 0.5355], ["Ga", 0.6686, 0.6697, 0.5376], ["Ga", 0.8313, 0.9977, 0.538], ["Ga", 0.6667, 0.1673, 0.5358], ["Ga", 0.8337, 0.4998, 0.5365], ["Ga", 0.9996, 0.834, 0.5376], ["Ga", 0.999, 0.3337, 0.5364], ["N", 0.0, 0.5, 0.5234], ["N", 0.1667, 0.8333, 0.5234], ["N", 0.0, 0.0, 0.5234], ["N", 0.1667, 0.3333, 0.5234], ["N", 0.3333, 0.6667, 0.5234], ["N", 0.3333, 0.1667, 0.5234], ["N", 0.5, 0.5, 0.5234], ["N", 0.6667, 0.8333, 0.5234], ["N", 0.5, 0.0, 0.5234], ["N", 0.6667, 0.3333, 0.5234], ["N", 0.8333, 0.6667, 0.5234], ["N", 0.8333, 0.1667, 0.5234], ["Ga", 0.0, 0.5, 0.4821], ["Ga", 0.1667, 0.8333, 0.4821], ["Ga", 0.0, 0.0, 0.4821], ["Ga", 0.1667, 0.3333, 0.4821], ["Ga", 0.3333, 0.6667, 0.4821], ["Ga", 0.3333, 0.1667, 0.4821], ["Ga", 0.5, 0.5, 0.4821], ["Ga", 0.6667, 0.8333, 0.4821], ["Ga", 0.5, 0.0, 0.4821], ["Ga", 0.6667, 0.3333, 0.4821], ["Ga", 0.8333, 0.6667, 0.4821], ["Ga", 0.8333, 0.1667, 0.4821], ["N", 0.1667, 0.6667, 0.4687], ["N", 0.3333, 1.0, 0.4687], ["N", 0.1667, 0.1667, 0.4687], ["N", 0.3333, 0.5, 0.4687], ["N", 0.5, 0.8333, 0.4687], ["N", 0.5, 0.3333, 0.4687], ["N", 0.6667, 0.6667, 0.4687], ["N", 0.8333, 1.0, 0.4687], ["N", 0.6667, 0.1667, 0.4687], ["N", 0.8333, 0.5, 0.4687], ["N", 0.0, 0.8333, 0.4687], ["N", 1.0, 0.3333, 0.4687], ["Ga", 0.1667, 0.6667, 0.4274], ["Ga", 0.3333, 1.0, 0.4274], ["Ga", 0.1667, 0.1667, 0.4274], ["Ga", 0.3333, 0.5, 0.4274], ["Ga", 0.5, 0.8333, 0.4274], ["Ga", 0.5, 0.3333, 0.4274], ["Ga", 0.6667, 0.6667, 0.4274], ["Ga", 0.8333, 1.0, 0.4274], ["Ga", 0.6667, 0.1667, 0.4274], ["Ga", 0.8333, 0.5, 0.4274], ["Ga", 0.0, 0.8333, 0.4274], ["Ga", 1.0, 0.3333, 0.4274], ["N", 0.0, 0.5, 0.4139], ["N", 0.1667, 0.8333, 0.4139], ["N", 0.0, 0.0, 0.4139], ["N", 0.1667, 0.3333, 0.4139], ["N", 0.3333, 0.6667, 0.4139], ["N", 0.3333, 0.1667, 0.4139], ["N", 0.5, 0.5, 0.4139], ["N", 0.6667, 0.8333, 0.4139], ["N", 0.5, 0.0, 0.4139], ["N", 0.6667, 0.3333, 0.4139], ["N", 0.8333, 0.6667, 0.4139], ["N", 0.8333, 0.1667, 0.4139], ["Ga", 0.0, 0.5, 0.3726], ["Ga", 0.1667, 0.8333, 0.3726], ["Ga", 0.0, 0.0, 0.3726], ["Ga", 0.1667, 0.3333, 0.3726], ["Ga", 0.3333, 0.6667, 0.3726], ["Ga", 0.3333, 0.1667, 0.3726], ["Ga", 0.5, 0.5, 0.3726], ["Ga", 0.6667, 0.8333, 0.3726], ["Ga", 0.5, 0.0, 0.3726], ["Ga", 0.6667, 0.3333, 0.3726], ["Ga", 0.8333, 0.6667, 0.3726], ["Ga", 0.8333, 0.1667, 0.3726], ["N", 0.1667, 0.6667, 0.3591], ["N", 0.3333, 1.0, 0.3591], ["N", 0.1667, 0.1667, 0.3591], ["N", 0.3333, 0.5, 0.3591], ["N", 0.5, 0.8333, 0.3591], ["N", 0.5, 0.3333, 0.3591], ["N", 0.6667, 0.6667, 0.3591], ["N", 0.8333, 1.0, 0.3591], ["N", 0.6667, 0.1667, 0.3591], ["N", 0.8333, 0.5, 0.3591], ["N", 0.0, 0.8333, 0.3591], ["N", 1.0, 0.3333, 0.3591], ["H", 0.3333, 1.0, 0.3376], ["H", 0.1667, 0.1667, 0.3376], ["H", 0.3333, 0.5, 0.3376], ["H", 0.5, 0.8333, 0.3376], ["H", 0.6667, 0.6667, 0.3376], ["H", 0.6667, 0.1667, 0.3376], ["H", 0.8333, 0.5, 0.3376], ["H", 0.0, 0.8333, 0.3376], ["H", 1.0, 0.3333, 0.3376], ["Ga", 0.9947, 0.4959, 0.0001], ["Ga", 0.1677, 0.8278, 0.9999], ["Ga", 0.0082, 0.0005, 0.0013], ["Ga", 0.1754, 0.3409, 0.9995], ["Ga", 0.3417, 0.6637, 0.9978], ["Ga", 0.3301, 0.163, 0.9967], ["Ga", 0.5068, 0.5002, 0.0037], ["Ga", 0.6772, 0.8429, 0.0007], ["Ga", 0.4989, 0.9961, 0.0026], ["Ga", 0.6583, 0.3188, 0.0002], ["Ga", 0.8364, 0.6637, 0.0035], ["Ga", 0.8441, 0.1689, 0.0018], ["N", 0.1714, 0.6606, 0.0121], ["N", 0.3307, 0.9981, 0.0138], ["N", 0.171, 0.1708, 0.0125], ["N", 0.3412, 0.5026, 0.0143], ["N", 0.5038, 0.8305, 0.0131], ["N", 0.4966, 0.3277, 0.0137], ["N", 0.6723, 0.6725, 0.0137], ["N", 0.8445, 0.0044, 0.0149], ["N", 0.6728, 0.1604, 0.0137], ["N", 0.827, 0.4915, 0.0146], ["N", 0.0025, 0.8321, 0.0141], ["N", 0.0063, 0.3353, 0.0141], ["Ga", 0.1679, 0.6658, 0.0541], ["Ga", 0.3322, 0.0002, 0.0548], ["Ga", 0.1683, 0.1681, 0.0543], ["Ga", 0.3335, 0.5006, 0.0552], ["Ga", 0.4999, 0.832, 0.0548], ["Ga", 0.4989, 0.3313, 0.0549], ["Ga", 0.6674, 0.668, 0.0554], ["Ga", 0.835, 0.0009, 0.0556], ["Ga", 0.6679, 0.1662, 0.0552], ["Ga", 0.8325, 0.498, 0.0554], ["Ga", 0.0009, 0.8338, 0.0554], ["Ga", 0.0013, 0.3339, 0.0551], ["N", 0.0, 0.5, 0.0683], ["N", 0.1667, 0.8333, 0.0683], ["N", 0.0, 0.0, 0.0683], ["N", 0.1667, 0.3333, 0.0683], ["N", 0.3333, 0.6667, 0.0683], ["N", 0.3333, 0.1667, 0.0683], ["N", 0.5, 0.5, 0.0683], ["N", 0.6667, 0.8333, 0.0683], ["N", 0.5, 0.0, 0.0683], ["N", 0.6667, 0.3333, 0.0683], ["N", 0.8333, 0.6667, 0.0683], ["N", 0.8333, 0.1667, 0.0683], ["Ga", 0.0, 0.5, 0.1095], ["Ga", 0.1667, 0.8333, 0.1095], ["Ga", 0.0, 0.0, 0.1095], ["Ga", 0.1667, 0.3333, 0.1095], ["Ga", 0.3333, 0.6667, 0.1095], ["Ga", 0.3333, 0.1667, 0.1095], ["Ga", 0.5, 0.5, 0.1095], ["Ga", 0.6667, 0.8333, 0.1095], ["Ga", 0.5, 0.0, 0.1095], ["Ga", 0.6667, 0.3333, 0.1095], ["Ga", 0.8333, 0.6667, 0.1095], ["Ga", 0.8333, 0.1667, 0.1095], ["N", 0.1667, 0.6667, 0.123], ["N", 0.3333, 1.0, 0.123], ["N", 0.1667, 0.1667, 0.123], ["N", 0.3333, 0.5, 0.123], ["N", 0.5, 0.8333, 0.123], ["N", 0.5, 0.3333, 0.123], ["N", 0.6667, 0.6667, 0.123], ["N", 0.8333, 1.0, 0.123], ["N", 0.6667, 0.1667, 0.123], ["N", 0.8333, 0.5, 0.123], ["N", 0.0, 0.8333, 0.123], ["N", 1.0, 0.3333, 0.123], ["Ga", 0.1667, 0.6667, 0.1643], ["Ga", 0.3333, 1.0, 0.1643], ["Ga", 0.1667, 0.1667, 0.1643], ["Ga", 0.3333, 0.5, 0.1643], ["Ga", 0.5, 0.8333, 0.1643], ["Ga", 0.5, 0.3333, 0.1643], ["Ga", 0.6667, 0.6667, 0.1643], ["Ga", 0.8333, 1.0, 0.1643], ["Ga", 0.6667, 0.1667, 0.1643], ["Ga", 0.8333, 0.5, 0.1643], ["Ga", 0.0, 0.8333, 0.1643], ["Ga", 1.0, 0.3333, 0.1643], ["N", 0.0, 0.5, 0.1778], ["N", 0.1667, 0.8333, 0.1778], ["N", 0.0, 0.0, 0.1778], ["N", 0.1667, 0.3333, 0.1778], ["N", 0.3333, 0.6667, 0.1778], ["N", 0.3333, 0.1667, 0.1778], ["N", 0.5, 0.5, 0.1778], ["N", 0.6667, 0.8333, 0.1778], ["N", 0.5, 0.0, 0.1778], ["N", 0.6667, 0.3333, 0.1778], ["N", 0.8333, 0.6667, 0.1778], ["N", 0.8333, 0.1667, 0.1778], ["Ga", 0.0, 0.5, 0.2191], ["Ga", 0.1667, 0.8333, 0.2191], ["Ga", 0.0, 0.0, 0.2191], ["Ga", 0.1667, 0.3333, 0.2191], ["Ga", 0.3333, 0.6667, 0.2191], ["Ga", 0.3333, 0.1667, 0.2191], ["Ga", 0.5, 0.5, 0.2191], ["Ga", 0.6667, 0.8333, 0.2191], ["Ga", 0.5, 0.0, 0.2191], ["Ga", 0.6667, 0.3333, 0.2191], ["Ga", 0.8333, 0.6667, 0.2191], ["Ga", 0.8333, 0.1667, 0.2191], ["N", 0.1667, 0.6667, 0.2326], ["N", 0.3333, 1.0, 0.2326], ["N", 0.1667, 0.1667, 0.2326], ["N", 0.3333, 0.5, 0.2326], ["N", 0.5, 0.8333, 0.2326], ["N", 0.5, 0.3333, 0.2326], ["N", 0.6667, 0.6667, 0.2326], ["N", 0.8333, 1.0, 0.2326], ["N", 0.6667, 0.1667, 0.2326], ["N", 0.8333, 0.5, 0.2326], ["N", 0.0, 0.8333, 0.2326], ["N", 1.0, 0.3333, 0.2326], ["H", 0.3333, 1.0, 0.2541], ["H", 0.1667, 0.1667, 0.2541], ["H", 0.3333, 0.5, 0.2541], ["H", 0.5, 0.8333, 0.2541], ["H", 0.6667, 0.6667, 0.2541], ["H", 0.6667, 0.1667, 0.2541], ["H", 0.8333, 0.5, 0.2541], ["H", 0.0, 0.8333, 0.2541], ["H", 1.0, 0.3333, 0.2541], ["Si", 0.8712, 0.0177, 0.9473], ["Si", 0.3709, 0.2516, 0.6815], ["O", 0.3699, 0.8007, 0.8611], ["O", 0.4033, 0.2718, 0.8068], ["O", 0.1736, 0.8637, 0.6312], ["Si", 0.1572, 0.0564, 0.9347], ["Si", 0.1615, 0.8889, 0.7621], ["Si", 0.0235, 0.3542, 0.9487], ["O", 0.4264, 0.504, 0.7249], ["Hf", 0.4394, 0.8593, 0.9283], ["Si", 0.0699, 0.3529, 0.6978], ["O", 0.9359, 0.4527, 0.8738], ["Si", 0.683, 0.4629, 0.7426], ["Hf", 0.692, 0.2281, 0.7062], ["O", 0.3166, 0.8193, 0.686], ["O", 0.9447, 0.073, 0.731], ["O", 0.6896, 0.4458, 0.9295], ["O", 0.0166, 0.0517, 0.6318], ["O", 0.5273, 0.9633, 0.7695], ["O", 0.3129, 0.0204, 0.8708], ["N", 0.1499, 0.3717, 0.7292], ["Si", 0.5757, 0.6619, 0.728], ["Si", 0.0546, 0.6254, 0.8016], ["Si", 0.6584, 0.1642, 0.6388], ["Si", 0.9072, 0.5048, 0.7054], ["O", 0.6448, 0.8144, 0.6372], ["O", 0.85, 0.5116, 0.7372], ["O", 0.2612, 0.2081, 0.6545], ["Si", 0.6598, 0.5693, 0.9435], ["O", 0.0557, 0.9596, 0.865], ["Si", 0.1537, 0.9112, 0.8797], ["O", 0.7489, 0.8443, 0.8697], ["Si", 0.9684, 0.0897, 0.8043], ["N", 0.6808, 0.671, 0.9169], ["O", 0.0256, 0.3726, 0.9159], ["N", 0.3068, 0.0405, 0.7739], ["O", 0.0991, 0.7685, 0.9646], ["O", 0.5579, 0.8198, 0.9057], ["Si", 0.1089, 0.1936, 0.6496], ["N", 0.1897, 0.398, 0.9607], ["Si", 0.1123, 0.7614, 0.9309], ["O", 0.0432, 0.2747, 0.8692], ["O", 0.1272, 0.1459, 0.9125], ["O", 0.5821, 0.201, 0.7917], ["O", 0.1599, 0.4831, 0.6761], ["Si", 0.2962, 0.3574, 0.732], ["Hf", 0.3397, 0.9608, 0.659], ["O", 0.6387, 0.4507, 0.7753], ["O", 0.5621, 0.0604, 0.8621], ["Si", 0.8984, 0.9339, 0.7525], ["O", 0.5375, 0.5987, 0.8596], ["Hf", 0.5773, 0.488, 0.8865], ["N", 0.9244, 0.3572, 0.7113], ["O", 0.5195, 0.6857, 0.7599], ["O", 0.283, 0.2419, 0.7089], ["Si", 0.4568, 0.0388, 0.7868], ["O", 0.2421, 0.7386, 0.9228], ["O", 0.1513, 0.34, 0.6299], ["Si", 0.4738, 0.1163, 0.8819], ["O", 0.2867, 0.2832, 0.7619], ["O", 0.8769, 0.6301, 0.6276], ["O", 0.6387, 0.1243, 0.6712], ["O", 0.2038, 0.8269, 0.735], ["O", 0.7296, 0.9065, 0.964], ["Si", 0.3584, 0.5058, 0.9454], ["O", 0.1982, 0.5506, 0.8756], ["O", 0.6767, 0.5898, 0.7284], ["O", 0.0402, 0.2182, 0.6776], ["N", 0.5841, 0.8431, 0.826], ["Si", 0.706, 0.8244, 0.9034], ["O", 0.7169, 0.0833, 0.7244], ["N", 0.1371, 0.9127, 0.9165], ["O", 0.9096, 0.596, 0.8162], ["Hf", 0.6262, 0.8602, 0.78], ["Si", 0.9376, 0.5985, 0.8821], ["O", 0.9202, 0.0684, 0.8361], ["O", 0.3999, 0.4723, 0.9155], ["O", 0.0377, 0.5106, 0.7783], ["Si", 0.4562, 0.1142, 0.9482], ["O", 0.4509, 0.9692, 0.9647], ["Si", 0.1618, 0.4955, 0.6423], ["N", 0.3048, 0.1197, 0.9566], ["Hf", 0.9751, 0.0735, 0.8768], ["Hf", 0.9811, 0.7652, 0.6595], ["O", 0.567, 0.7151, 0.6944], ["Si", 0.1756, 0.7977, 0.7021], ["Si", 0.2091, 0.6813, 0.8577], ["O", 0.4164, 0.1332, 0.6808], ["O", 0.7895, 0.1579, 0.6269], ["Si", 0.6452, 0.7475, 0.8436], ["N", 0.7859, 0.7166, 0.669], ["O", 0.164, 0.6329, 0.8252], ["O", 0.5571, 0.5043, 0.6257], ["O", 0.661, 0.3108, 0.6299], ["N", 0.842, 0.9832, 0.9134], ["N", 0.7878, 0.5829, 0.8693], ["N", 0.4763, 0.0611, 0.916], ["Si", 0.4936, 0.9193, 0.8414], ["O", 0.5118, 0.5096, 0.9632], ["O", 0.0284, 0.9036, 0.752], ["Si", 0.5681, 0.3359, 0.8003], ["O", 0.5168, 0.2812, 0.8817], ["O", 0.9834, 0.2294, 0.7881], ["O", 0.7982, 0.6068, 0.965], ["O", 0.1165, 0.7749, 0.7865], ["O", 0.5, 0.0345, 0.6273], ["O", 0.0238, 0.4884, 0.63], ["Si", 0.8542, 0.5116, 0.9431], ["Si", 0.6873, 0.7971, 0.6698], ["N", 0.9323, 0.4357, 0.9622], ["N", 0.0989, 0.7379, 0.8707], ["Si", 0.0527, 0.4093, 0.8824], ["O", 0.5086, 0.3983, 0.6779], ["O", 0.7331, 0.6974, 0.823], ["O", 0.0124, 0.0083, 0.9597], ["O", 0.7737, 0.4278, 0.6837], ["O", 0.5987, 0.3035, 0.7302], ["N", 0.0253, 0.656, 0.6911], ["O", 0.7812, 0.9586, 0.6822], ["O", 0.5823, 0.2393, 0.9656], ["O", 0.6484, 0.4214, 0.8279], ["O", 0.4154, 0.9573, 0.8167], ["O", 0.1246, 0.1043, 0.8006], ["Hf", 0.9988, 0.3462, 0.7568], ["O", 0.911, 0.1811, 0.9597], ["Si", 0.2756, 0.1734, 0.7857], ["N", 0.9598, 0.6209, 0.9184], ["Si", 0.7878, 0.9906, 0.7156], ["Si", 0.7759, 0.5809, 0.8334], ["O", 0.1543, 0.9149, 0.6833], ["O", 0.3024, 0.6241, 0.6301], ["Hf", 0.6762, 0.5054, 0.655], ["N", 0.7355, 0.844, 0.7359], ["N", 0.8469, 0.9541, 0.7846], ["O", 0.3954, 0.6643, 0.9581]]}, "structure_after_r2scan": {"lattice_angstrom": [[9.567, 5.524, 0.0], [-9.567, 5.524, 0.0], [0.0, 0.0, 47.419]], "sites_fractional": [["Ga", 0.9953, 0.5001, 0.5926], ["Ga", 0.1624, 0.834, 0.5933], ["Ga", 0.9968, 0.0047, 0.5937], ["Ga", 0.165, 0.3365, 0.5896], ["Ga", 0.3286, 0.6642, 0.5927], ["Ga", 0.3324, 0.1675, 0.5848], ["Ga", 0.5034, 0.5046, 0.5903], ["Ga", 0.6633, 0.8308, 0.5979], ["Ga", 0.4973, 0.9998, 0.5891], ["Ga", 0.6643, 0.3335, 0.5907], ["Ga", 0.8318, 0.6626, 0.5924], ["Ga", 0.8287, 0.1664, 0.5904], ["N", 0.1636, 0.6693, 0.5787], ["N", 0.3283, 0.9981, 0.5774], ["N", 0.1648, 0.1682, 0.5783], ["N", 0.3339, 0.5003, 0.5778], ["N", 0.498, 0.8308, 0.58], ["N", 0.4985, 0.3327, 0.5769], ["N", 0.6717, 0.6749, 0.5783], ["N", 0.8283, 0.997, 0.5798], ["N", 0.6618, 0.1666, 0.5762], ["N", 0.8306, 0.4967, 0.5774], ["N", 0.9982, 0.8381, 0.5798], ["N", 0.9974, 0.3328, 0.5775], ["Ga", 0.1661, 0.6669, 0.5376], ["Ga", 0.3323, 0.9978, 0.536], ["Ga", 0.1643, 0.1664, 0.5363], ["Ga", 0.3339, 0.5007, 0.5368], ["Ga", 0.5008, 0.8319, 0.538], ["Ga", 0.5017, 0.3348, 0.5359], ["Ga", 0.669, 0.6699, 0.5377], ["Ga", 0.8314, 0.998, 0.5383], ["Ga", 0.6666, 0.1673, 0.5361], ["Ga", 0.8336, 0.4999, 0.5369], ["Ga", 0.9995, 0.8339, 0.5381], ["Ga", 0.9988, 0.3335, 0.5368], ["N", 0.0, 0.5, 0.5234], ["N", 0.1667, 0.8333, 0.5234], ["N", 0.0, 0.0, 0.5234], ["N", 0.1667, 0.3333, 0.5234], ["N", 0.3333, 0.6667, 0.5234], ["N", 0.3333, 0.1667, 0.5234], ["N", 0.5, 0.5, 0.5234], ["N", 0.6667, 0.8333, 0.5234], ["N", 0.5, 0.0, 0.5234], ["N", 0.6667, 0.3333, 0.5234], ["N", 0.8333, 0.6667, 0.5234], ["N", 0.8333, 0.1667, 0.5234], ["Ga", 0.0, 0.5, 0.4821], ["Ga", 0.1667, 0.8333, 0.4821], ["Ga", 0.0, 0.0, 0.4821], ["Ga", 0.1667, 0.3333, 0.4821], ["Ga", 0.3333, 0.6667, 0.4821], ["Ga", 0.3333, 0.1667, 0.4821], ["Ga", 0.5, 0.5, 0.4821], ["Ga", 0.6667, 0.8333, 0.4821], ["Ga", 0.5, 0.0, 0.4821], ["Ga", 0.6667, 0.3333, 0.4821], ["Ga", 0.8333, 0.6667, 0.4821], ["Ga", 0.8333, 0.1667, 0.4821], ["N", 0.1667, 0.6667, 0.4687], ["N", 0.3333, 1.0, 0.4687], ["N", 0.1667, 0.1667, 0.4687], ["N", 0.3333, 0.5, 0.4687], ["N", 0.5, 0.8333, 0.4687], ["N", 0.5, 0.3333, 0.4687], ["N", 0.6667, 0.6667, 0.4687], ["N", 0.8333, 1.0, 0.4687], ["N", 0.6667, 0.1667, 0.4687], ["N", 0.8333, 0.5, 0.4687], ["N", 0.0, 0.8333, 0.4687], ["N", 1.0, 0.3333, 0.4687], ["Ga", 0.1667, 0.6667, 0.4274], ["Ga", 0.3333, 1.0, 0.4274], ["Ga", 0.1667, 0.1667, 0.4274], ["Ga", 0.3333, 0.5, 0.4274], ["Ga", 0.5, 0.8333, 0.4274], ["Ga", 0.5, 0.3333, 0.4274], ["Ga", 0.6667, 0.6667, 0.4274], ["Ga", 0.8333, 1.0, 0.4274], ["Ga", 0.6667, 0.1667, 0.4274], ["Ga", 0.8333, 0.5, 0.4274], ["Ga", 0.0, 0.8333, 0.4274], ["Ga", 1.0, 0.3333, 0.4274], ["N", 0.0, 0.5, 0.4139], ["N", 0.1667, 0.8333, 0.4139], ["N", 0.0, 0.0, 0.4139], ["N", 0.1667, 0.3333, 0.4139], ["N", 0.3333, 0.6667, 0.4139], ["N", 0.3333, 0.1667, 0.4139], ["N", 0.5, 0.5, 0.4139], ["N", 0.6667, 0.8333, 0.4139], ["N", 0.5, 0.0, 0.4139], ["N", 0.6667, 0.3333, 0.4139], ["N", 0.8333, 0.6667, 0.4139], ["N", 0.8333, 0.1667, 0.4139], ["Ga", 0.0, 0.5, 0.3726], ["Ga", 0.1667, 0.8333, 0.3726], ["Ga", 0.0, 0.0, 0.3726], ["Ga", 0.1667, 0.3333, 0.3726], ["Ga", 0.3333, 0.6667, 0.3726], ["Ga", 0.3333, 0.1667, 0.3726], ["Ga", 0.5, 0.5, 0.3726], ["Ga", 0.6667, 0.8333, 0.3726], ["Ga", 0.5, 0.0, 0.3726], ["Ga", 0.6667, 0.3333, 0.3726], ["Ga", 0.8333, 0.6667, 0.3726], ["Ga", 0.8333, 0.1667, 0.3726], ["N", 0.1667, 0.6667, 0.3591], ["N", 0.3333, 1.0, 0.3591], ["N", 0.1667, 0.1667, 0.3591], ["N", 0.3333, 0.5, 0.3591], ["N", 0.5, 0.8333, 0.3591], ["N", 0.5, 0.3333, 0.3591], ["N", 0.6667, 0.6667, 0.3591], ["N", 0.8333, 1.0, 0.3591], ["N", 0.6667, 0.1667, 0.3591], ["N", 0.8333, 0.5, 0.3591], ["N", 0.0, 0.8333, 0.3591], ["N", 1.0, 0.3333, 0.3591], ["H", 0.3333, 1.0, 0.3376], ["H", 0.1667, 0.1667, 0.3376], ["H", 0.3333, 0.5, 0.3376], ["H", 0.5, 0.8333, 0.3376], ["H", 0.6667, 0.6667, 0.3376], ["H", 0.6667, 0.1667, 0.3376], ["H", 0.8333, 0.5, 0.3376], ["H", 0.0, 0.8333, 0.3376], ["H", 1.0, 0.3333, 0.3376], ["Ga", 0.9923, 0.4967, 0.9994], ["Ga", 0.1656, 0.8288, 0.9992], ["Ga", 0.0058, 0.0014, 0.0008], ["Ga", 0.1725, 0.342, 0.9991], ["Ga", 0.3395, 0.6645, 0.9974], ["Ga", 0.3279, 0.1635, 0.9962], ["Ga", 0.5047, 0.5006, 0.0029], ["Ga", 0.6752, 0.8433, 0.0004], ["Ga", 0.4968, 0.9967, 0.0019], ["Ga", 0.6571, 0.32, 0.9996], ["Ga", 0.8345, 0.6644, 0.0027], ["Ga", 0.8418, 0.1694, 0.001], ["N", 0.1693, 0.6615, 0.0119], ["N", 0.329, 0.9986, 0.0136], ["N", 0.169, 0.1716, 0.0124], ["N", 0.3395, 0.5031, 0.0141], ["N", 0.5021, 0.8314, 0.013], ["N", 0.4954, 0.3288, 0.0135], ["N", 0.6704, 0.6727, 0.0136], ["N", 0.843, 0.0057, 0.0148], ["N", 0.6706, 0.161, 0.0135], ["N", 0.8254, 0.4928, 0.0144], ["N", 0.0004, 0.8331, 0.0139], ["N", 0.0038, 0.336, 0.014], ["Ga", 0.1676, 0.6658, 0.0537], ["Ga", 0.3318, 0.0002, 0.0544], ["Ga", 0.168, 0.1682, 0.0539], ["Ga", 0.3334, 0.5007, 0.0548], ["Ga", 0.4996, 0.8322, 0.0544], ["Ga", 0.4987, 0.3315, 0.0545], ["Ga", 0.6672, 0.668, 0.055], ["Ga", 0.835, 0.0012, 0.0553], ["Ga", 0.6677, 0.1662, 0.0548], ["Ga", 0.8323, 0.4982, 0.055], ["Ga", 0.0006, 0.8339, 0.055], ["Ga", 0.0009, 0.3339, 0.0547], ["N", 0.0, 0.5, 0.0683], ["N", 0.1667, 0.8333, 0.0683], ["N", 0.0, 0.0, 0.0683], ["N", 0.1667, 0.3333, 0.0683], ["N", 0.3333, 0.6667, 0.0683], ["N", 0.3333, 0.1667, 0.0683], ["N", 0.5, 0.5, 0.0683], ["N", 0.6667, 0.8333, 0.0683], ["N", 0.5, 0.0, 0.0683], ["N", 0.6667, 0.3333, 0.0683], ["N", 0.8333, 0.6667, 0.0683], ["N", 0.8333, 0.1667, 0.0683], ["Ga", 0.0, 0.5, 0.1095], ["Ga", 0.1667, 0.8333, 0.1095], ["Ga", 0.0, 0.0, 0.1095], ["Ga", 0.1667, 0.3333, 0.1095], ["Ga", 0.3333, 0.6667, 0.1095], ["Ga", 0.3333, 0.1667, 0.1095], ["Ga", 0.5, 0.5, 0.1095], ["Ga", 0.6667, 0.8333, 0.1095], ["Ga", 0.5, 0.0, 0.1095], ["Ga", 0.6667, 0.3333, 0.1095], ["Ga", 0.8333, 0.6667, 0.1095], ["Ga", 0.8333, 0.1667, 0.1095], ["N", 0.1667, 0.6667, 0.123], ["N", 0.3333, 1.0, 0.123], ["N", 0.1667, 0.1667, 0.123], ["N", 0.3333, 0.5, 0.123], ["N", 0.5, 0.8333, 0.123], ["N", 0.5, 0.3333, 0.123], ["N", 0.6667, 0.6667, 0.123], ["N", 0.8333, 1.0, 0.123], ["N", 0.6667, 0.1667, 0.123], ["N", 0.8333, 0.5, 0.123], ["N", 0.0, 0.8333, 0.123], ["N", 1.0, 0.3333, 0.123], ["Ga", 0.1667, 0.6667, 0.1643], ["Ga", 0.3333, 1.0, 0.1643], ["Ga", 0.1667, 0.1667, 0.1643], ["Ga", 0.3333, 0.5, 0.1643], ["Ga", 0.5, 0.8333, 0.1643], ["Ga", 0.5, 0.3333, 0.1643], ["Ga", 0.6667, 0.6667, 0.1643], ["Ga", 0.8333, 1.0, 0.1643], ["Ga", 0.6667, 0.1667, 0.1643], ["Ga", 0.8333, 0.5, 0.1643], ["Ga", 0.0, 0.8333, 0.1643], ["Ga", 1.0, 0.3333, 0.1643], ["N", 0.0, 0.5, 0.1778], ["N", 0.1667, 0.8333, 0.1778], ["N", 0.0, 0.0, 0.1778], ["N", 0.1667, 0.3333, 0.1778], ["N", 0.3333, 0.6667, 0.1778], ["N", 0.3333, 0.1667, 0.1778], ["N", 0.5, 0.5, 0.1778], ["N", 0.6667, 0.8333, 0.1778], ["N", 0.5, 0.0, 0.1778], ["N", 0.6667, 0.3333, 0.1778], ["N", 0.8333, 0.6667, 0.1778], ["N", 0.8333, 0.1667, 0.1778], ["Ga", 0.0, 0.5, 0.2191], ["Ga", 0.1667, 0.8333, 0.2191], ["Ga", 0.0, 0.0, 0.2191], ["Ga", 0.1667, 0.3333, 0.2191], ["Ga", 0.3333, 0.6667, 0.2191], ["Ga", 0.3333, 0.1667, 0.2191], ["Ga", 0.5, 0.5, 0.2191], ["Ga", 0.6667, 0.8333, 0.2191], ["Ga", 0.5, 0.0, 0.2191], ["Ga", 0.6667, 0.3333, 0.2191], ["Ga", 0.8333, 0.6667, 0.2191], ["Ga", 0.8333, 0.1667, 0.2191], ["N", 0.1667, 0.6667, 0.2326], ["N", 0.3333, 1.0, 0.2326], ["N", 0.1667, 0.1667, 0.2326], ["N", 0.3333, 0.5, 0.2326], ["N", 0.5, 0.8333, 0.2326], ["N", 0.5, 0.3333, 0.2326], ["N", 0.6667, 0.6667, 0.2326], ["N", 0.8333, 1.0, 0.2326], ["N", 0.6667, 0.1667, 0.2326], ["N", 0.8333, 0.5, 0.2326], ["N", 0.0, 0.8333, 0.2326], ["N", 1.0, 0.3333, 0.2326], ["H", 0.3333, 1.0, 0.2541], ["H", 0.1667, 0.1667, 0.2541], ["H", 0.3333, 0.5, 0.2541], ["H", 0.5, 0.8333, 0.2541], ["H", 0.6667, 0.6667, 0.2541], ["H", 0.6667, 0.1667, 0.2541], ["H", 0.8333, 0.5, 0.2541], ["H", 0.0, 0.8333, 0.2541], ["H", 1.0, 0.3333, 0.2541], ["Si", 0.8665, 0.0178, 0.9468], ["Si", 0.3668, 0.2554, 0.6824], ["O", 0.3639, 0.8017, 0.8612], ["O", 0.3883, 0.2779, 0.808], ["O", 0.1759, 0.8681, 0.6318], ["Si", 0.1524, 0.059, 0.9341], ["Si", 0.1498, 0.8953, 0.763], ["Si", 0.0175, 0.3544, 0.9481], ["O", 0.42, 0.5078, 0.7238], ["Hf", 0.4332, 0.8596, 0.9276], ["Si", 0.0629, 0.3522, 0.6981], ["O", 0.9276, 0.4544, 0.8736], ["Si", 0.669, 0.4615, 0.7432], ["Hf", 0.6787, 0.2311, 0.7067], ["O", 0.3122, 0.8235, 0.6878], ["O", 0.933, 0.0777, 0.7297], ["O", 0.6829, 0.4446, 0.9288], ["O", 0.0146, 0.0511, 0.632], ["O", 0.5171, 0.972, 0.7699], ["O", 0.3071, 0.023, 0.8709], ["N", 0.1416, 0.3753, 0.7298], ["Si", 0.5691, 0.6657, 0.7272], ["Si", 0.0474, 0.632, 0.8016], ["Si", 0.6552, 0.1652, 0.6393], ["Si", 0.899, 0.5047, 0.7057], ["O", 0.6382, 0.8153, 0.6361], ["O", 0.8345, 0.499, 0.7376], ["O", 0.2577, 0.2034, 0.6548], ["Si", 0.6528, 0.5684, 0.9423], ["O", 0.051, 0.9654, 0.8646], ["Si", 0.1472, 0.9144, 0.8793], ["O", 0.7433, 0.8505, 0.869], ["Si", 0.9548, 0.097, 0.8034], ["N", 0.6768, 0.6717, 0.916], ["O", 0.0174, 0.3729, 0.9154], ["N", 0.2954, 0.0467, 0.7746], ["O", 0.091, 0.7668, 0.9646], ["O", 0.5513, 0.8193, 0.9055], ["Si", 0.1064, 0.1924, 0.6502], ["N", 0.1838, 0.399, 0.9604], ["Si", 0.1054, 0.7629, 0.9306], ["O", 0.0363, 0.2761, 0.8688], ["O", 0.1192, 0.1491, 0.9129], ["O", 0.5672, 0.205, 0.7942], ["O", 0.1567, 0.482, 0.6763], ["Si", 0.2894, 0.364, 0.7321], ["Hf", 0.3393, 0.9666, 0.661], ["O", 0.6258, 0.4521, 0.7759], ["O", 0.5558, 0.0617, 0.8614], ["Si", 0.8881, 0.9405, 0.7517], ["O", 0.534, 0.6051, 0.8586], ["Hf", 0.572, 0.4896, 0.8843], ["N", 0.9164, 0.3568, 0.7102], ["O", 0.5084, 0.6929, 0.7582], ["O", 0.2742, 0.2475, 0.7087], ["Si", 0.4438, 0.0433, 0.7878], ["O", 0.2357, 0.7402, 0.9228], ["O", 0.1501, 0.3382, 0.6301], ["Si", 0.4691, 0.1175, 0.8814], ["O", 0.2871, 0.2931, 0.7618], ["O", 0.8783, 0.6332, 0.6282], ["O", 0.6309, 0.1263, 0.6715], ["O", 0.1925, 0.8297, 0.7364], ["O", 0.726, 0.9073, 0.9641], ["Si", 0.3519, 0.5068, 0.9447], ["O", 0.1898, 0.5521, 0.8753], ["O", 0.6695, 0.5912, 0.7285], ["O", 0.0366, 0.2182, 0.6777], ["N", 0.5763, 0.8465, 0.8249], ["Si", 0.6997, 0.8248, 0.9028], ["O", 0.7016, 0.0837, 0.7239], ["N", 0.1294, 0.9141, 0.9163], ["O", 0.8971, 0.5887, 0.8158], ["Hf", 0.6144, 0.8658, 0.7789], ["Si", 0.9315, 0.6016, 0.8818], ["O", 0.907, 0.072, 0.8353], ["O", 0.3935, 0.4743, 0.915], ["O", 0.0371, 0.5241, 0.7773], ["Si", 0.4524, 0.115, 0.9476], ["O", 0.4482, 0.97, 0.9642], ["Si", 0.159, 0.4932, 0.6427], ["N", 0.3001, 0.1196, 0.9564], ["Hf", 0.964, 0.0736, 0.8756], ["Hf", 0.9801, 0.7718, 0.6599], ["O", 0.5604, 0.7149, 0.6929], ["Si", 0.1689, 0.8, 0.7035], ["Si", 0.2022, 0.6842, 0.8576], ["O", 0.4156, 0.1391, 0.6831], ["O", 0.7852, 0.1562, 0.6273], ["Si", 0.641, 0.7542, 0.8425], ["N", 0.7846, 0.7255, 0.6681], ["O", 0.1572, 0.638, 0.825], ["O", 0.561, 0.5067, 0.6249], ["O", 0.6608, 0.3127, 0.63], ["N", 0.8347, 0.9837, 0.9131], ["N", 0.7833, 0.5889, 0.869], ["N", 0.4735, 0.0625, 0.9156], ["Si", 0.4847, 0.9199, 0.8408], ["O", 0.5063, 0.5097, 0.9626], ["O", 0.0193, 0.9118, 0.7517], ["Si", 0.5529, 0.341, 0.8015], ["O", 0.513, 0.2821, 0.881], ["O", 0.969, 0.2383, 0.7878], ["O", 0.7895, 0.6044, 0.9646], ["O", 0.1001, 0.7834, 0.788], ["O", 0.496, 0.0371, 0.6276], ["O", 0.0207, 0.4847, 0.63], ["Si", 0.847, 0.5107, 0.9425], ["Si", 0.6816, 0.8013, 0.6691], ["N", 0.9245, 0.4339, 0.9619], ["N", 0.0927, 0.7412, 0.8707], ["Si", 0.0444, 0.4104, 0.8818], ["O", 0.5016, 0.4027, 0.677], ["O", 0.7331, 0.7072, 0.8224], ["O", 0.0073, 0.009, 0.9597], ["O", 0.765, 0.4306, 0.6839], ["O", 0.5807, 0.3034, 0.7304], ["N", 0.0178, 0.6591, 0.6921], ["O", 0.7686, 0.9635, 0.6811], ["O", 0.5786, 0.2398, 0.9653], ["O", 0.6328, 0.4312, 0.8289], ["O", 0.4005, 0.9555, 0.817], ["O", 0.1113, 0.1137, 0.7994], ["Hf", 0.9889, 0.356, 0.7565], ["O", 0.9061, 0.1812, 0.9596], ["Si", 0.2649, 0.1806, 0.7859], ["N", 0.9529, 0.6223, 0.9183], ["Si", 0.7759, 0.9939, 0.7147], ["Si", 0.7701, 0.587, 0.8331], ["O", 0.1522, 0.9189, 0.6839], ["O", 0.2991, 0.621, 0.63], ["Hf", 0.6739, 0.5114, 0.6559], ["N", 0.7276, 0.8465, 0.7343], ["N", 0.8349, 0.9632, 0.7833], ["O", 0.3901, 0.6652, 0.9581]]}, "definitions": "The barrier for holes is the channel's valence edge less the insulator's, and that for electrons is the insulator's conduction edge less the channel's. By our own rule, the glass's valence edge passes over one filled level for every 20 anions, which in oxides usually puts it 0.2 to 0.7 eV under the highest, and with nitrogen can put it further. Its conduction edge passes over up to as many empty levels that are spread over fewer than ten atoms.", "run_times": ["r²SCAN and HSE06 on the channel's crystal (4 atoms): 11 s on 16 vCPUs (Intel Xeon).", "melt, quench and vibrations of the glass with PET-MAD, 6 runs (113 atoms): 1,126 to 2,571 s each on 4 vCPUs (AMD EPYC, Intel Xeon).", "r²SCAN relaxation of the glass in the DFT code, 6 runs (113 atoms): 165 to 603 s each on 16 vCPUs (AMD EPYC, Intel Xeon).", "levels of the glass in the DFT code, once with HSE06 and twice with dielectric-dependent PBE0, 6 runs (113 atoms): 257 to 1,004 s each on 16 vCPUs (AMD EPYC, Intel Xeon).", "melt and quench of the insulator on the channel with PET-MAD, 10 runs (303 atoms): 689 to 1,974 s each on 16 vCPUs (AMD EPYC, Intel Xeon).", "r²SCAN relaxation of the stack in the DFT code, 10 runs (393 atoms): 379 to 1,707 s each on 16 vCPUs (AMD EPYC, Intel Xeon)."]}